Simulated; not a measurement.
{"material": "amorphous SiO₂/largely crystalline HfO₂ with an oxide layer of 50% Al and 50% Sc", "family": "dipole layers between amorphous silica and largely crystalline hafnia", "design": {"dopant": "Sc", "codopant": "Al", "share": 50}, "added_cations_1e14_per_cm2": {"Al": 3.63, "Sc": 3.63}, "method": "Learned potentials made this structure. NEP89 quenched the two films, and PET-MAD relaxed them, and then, with every mass set to 25 u, melted the middle of the stack at 5000 K, held it at 3200 K for 4.5 ps, cooled it to 1400 K in 9 ps and then to 100 K, and relaxed it. r²SCAN at 500 eV (PAW, Γ point, dipole correction) then relaxed it for up to 12 steps, towards 0.12 eV/Å. Atoms tagged 0 stayed where the potentials put them, and those tagged 2 moved as one body. The undoped stacks' and crystalline oxides' values were calculated beforehand in the DFT code, with the same PAW files. A threshold shift is the vacuum step of a blank, which is the same stack with a layer of HfO₂, less this stack's.", "check_against_measurements": "This method missed its check: for six elements, differences between mean shifts were 0.32 V off, where 0.25 was allowed and predicting no change gives 0.44. That supports a large change's direction, and not its size. The other quantities are unchecked. Measured with Al alone, in other stacks: +40 mV for each 10¹⁴/cm² (Suarez-Segovia et al., IEEE Electron Device Letters), and +0.12 V for 0.56 nm of its oxide (Zheng et al., IEEE Transactions on Electron Devices, 2022). Measured with Sc alone, in other stacks: −0.05 V for a whole film of its oxide, with fixed charge taken out (Adachi et al., ECS Transactions 11(4), 157, 2007).", "limits": "There is no silicon channel, gate metal or fixed charge, and the layer was put at the interface by hand. The potentials have no explicit long-range electrostatics. PET-MAD's energies favour large dipoles more than r²SCAN's do, so it probably exaggerates differences between layers. The slab's free faces can set its gap. The melt's height is fixed by an assumed volume for each oxide, which the added thickness mostly repeats.", "note": "This is one small glass. Its step scatters from glass to glass by 0.6 to 1.2 V, depending on the layer, so only the mean of many is a prediction. A state's shares are as the DFT code divides it among the atoms, and another division would give other shares.", "zero_of_the_shifts": "The blank only adds HfO₂ to HfO₂, which should shift nothing, yet its vacuum step lies 0.26 ± 0.05 V from that of the stack with no layer, for an unknown cause. So the zero of these shifts is unsure by about that much, and those from the blank were mostly more negative than the measured ones. This layer's mean shift is negative from the blank and positive from the stack with no layer, so the calculation doesn't show which way it moves a threshold.", "threshold_shift_of_all_cells_V": {"mean": -0.108, "standard_error": 0.071, "cells": 127, "mean_from_the_stack_with_no_layer": 0.156}, "r2SCAN": {"vacuum_step_hafnia_less_silica_eV": -0.475, "slab_gap_eV": 4.431, "highest_filled_state_shares": {"O": 0.95, "Si": 0.0, "Hf": 0.04, "Sc": 0.01, "Al": 0.0}, "lowest_empty_state_shares": {"O": 0.31, "Si": 0.01, "Hf": 0.34, "Sc": 0.34, "Al": 0.0}, "threshold_shift_V": 0.021, "largest_force_left_eV_per_angstrom": 0.051, "dopants": {"Al": {"effective_coordination_number": 4.12, "oxygen_bond_angstrom": 1.778, "share_of_its_oxygens_on_Si": 0.35, "share_of_its_oxygens_on_Hf": 0.76}, "Sc": {"effective_coordination_number": 5.17, "oxygen_bond_angstrom": 2.112, "share_of_its_oxygens_on_Si": 0.35, "share_of_its_oxygens_on_Hf": 0.7}}, "Si_O_Si_bridges": 40, "oxygens_on_one_Si": 16, "O_O_bonds": 0}, "structure_from_the_learned_potentials": {"cell_angstrom": [10.5, 10.5, 29.0], "elements": "O O Si Si Si O O O Si O O Si O O Si O Si O Si Si O O O O O Si O Si O O O O Si O Si Si O O Si O O O O Si O O O O O O Si O O Si O O O O O O Si O Si O Si Si O O O Si Si O O O O O O O Hf O O Hf O Hf O Hf Hf O Hf O Hf Hf O O Hf O O O Hf O O O O O O Hf O O Hf O O Hf O O Hf O Hf O Hf O Hf Hf Hf O Hf O Hf O O O Hf O O O O O O O O O Hf O O Hf O Sc O O O Sc Al O O O Al O Al Sc O O Sc Al O O", "tags": "11100011100110011011101000011110000000100010011110101111001111101011100022111121112122111221121122212221122111211111211112212211121212112211111211111111111111111111", "positions_angstrom": [[6.641, 8.74, 9.969], [7.035, 2.7, 15.098], [1.977, 7.759, 10.332], [5.177, 0.056, 6.981], [10.236, 8.836, 7.367], [8.065, 0.122, 8.68], [1.889, 8.051, 17.652], [0.812, 0.338, 10.466], [4.707, 1.495, 10.757], [1.141, 4.42, 7.76], [4.697, 5.555, 5.8], [1.458, 4.682, 13.35], [8.826, 1.378, 13.734], [2.021, 5.082, 5.396], [1.091, 3.98, 6.194], [2.348, 9.016, 9.366], [3.336, 8.396, 18.384], [6.965, 6.523, 6.944], [10.356, 9.508, 10.494], [4.834, 4.236, 9.562], [3.194, 7.321, 11.222], [5.476, 10.496, 8.544], [8.303, 6.862, 9.381], [4.266, 1.364, 6.582], [8.49, 2.088, 6.951], [3.159, 6.142, 5.926], [2.283, 10.496, 5.61], [6.679, 10.293, 9.555], [0.732, 8.342, 11.299], [7.881, 4.22, 13.21], [5.728, 4.637, 10.945], [9.384, 10.019, 6.571], [2.674, 8.983, 6.124], [4.204, 9.258, 6.701], [2.622, 1.268, 6.594], [8.585, 3.684, 6.607], [8.774, 4.814, 7.788], [2.877, 6.382, 7.513], [2.193, 0.136, 9.548], [6.706, 0.15, 6.374], [2.934, 7.616, 5.242], [1.292, 8.655, 6.956], [0.285, 6.86, 15.402], [8.154, 0.487, 7.102], [1.854, 2.555, 6.016], [8.878, 9.189, 11.066], [3.271, 4.738, 9.482], [4.403, 9.544, 17.916], [2.471, 0.53, 13.341], [9.471, 7.399, 7.174], [2.908, 2.078, 13.166], [7.084, 4.106, 6.016], [7.538, 7.173, 11.918], [7.698, 2.498, 13.645], [6.121, 0.658, 10.813], [2.928, 8.402, 19.966], [10.009, 3.853, 5.761], [5.543, 4.683, 8.164], [2.286, 8.398, 13.74], [1.296, 6.51, 9.528], [7.887, 7.903, 10.551], [5.481, 4.718, 13.638], [2.649, 9.87, 14.51], [2.164, 1.002, 8.154], [6.341, 4.119, 12.385], [2.068, 5.464, 8.576], [6.581, 2.487, 12.419], [3.472, 0.53, 10.398], [2.655, 3.164, 17.914], [8.352, 6.4, 7.806], [6.032, 5.204, 6.69], [10.206, 9.215, 8.947], [9.395, 3.374, 22.113], [1.889, 10.234, 21.494], [10.031, 1.887, 20.204], [6.938, 6.047, 18.387], [4.106, 9.884, 15.216], [10.057, 3.409, 18.158], [3.332, 8.634, 21.943], [0.396, 5.725, 12.784], [4.853, 2.625, 9.607], [6.864, 8.045, 13.58], [9.974, 8.718, 23.758], [5.96, 3.765, 20.894], [1.92, 1.639, 23.419], [3.101, 1.598, 21.756], [5.806, 10.074, 16.358], [2.61, 5.096, 19.894], [3.893, 4.467, 14.866], [4.149, 3.416, 21.909], [8.707, 1.455, 21.909], [0.632, 0.196, 19.882], [10.437, 8.823, 19.482], [6.831, 4.79, 22.654], [6.045, 10.496, 20.83], [5.094, 3.703, 18.942], [9.786, 7.068, 21.872], [7.233, 7.781, 23.684], [5.957, 6.654, 22.733], [8.75, 5.226, 16.357], [9.9, 10.209, 21.618], [1.525, 3.59, 21.62], [2.001, 8.686, 23.573], [6.713, 2.065, 21.567], [6.909, 8.992, 19.595], [0.646, 6.96, 23.333], [1.743, 6.85, 21.634], [2.103, 1.811, 19.955], [8.68, 5.018, 18.439], [10.214, 5.25, 20.07], [1.912, 5.065, 23.642], [3.481, 1.301, 18.345], [5.078, 5.757, 20.888], [7.227, 6.688, 14.917], [8.776, 1.822, 18.344], [9.73, 9.067, 16.586], [8.74, 5.278, 21.874], [7.154, 8.543, 16.909], [1.083, 3.64, 19.469], [3.51, 2.59, 14.584], [0.712, 6.969, 19.399], [3.044, 5.21, 21.934], [0.532, 3.422, 23.314], [1.272, 5.459, 17.955], [8.402, 8.577, 22.279], [9.916, 1.457, 23.601], [3.628, 5.0, 18.118], [5.001, 7.671, 13.433], [7.528, 3.29, 17.739], [7.4, 10.371, 22.277], [6.03, 7.18, 19.614], [9.936, 5.248, 23.654], [7.802, 0.736, 19.692], [5.417, 8.426, 21.496], [7.467, 6.938, 21.218], [4.285, 7.01, 18.39], [3.962, 6.801, 22.994], [4.328, 0.058, 22.181], [4.585, 1.162, 19.961], [7.8, 4.33, 20.226], [8.844, 7.262, 16.103], [10.189, 0.43, 18.005], [9.049, 8.458, 14.146], [0.708, 10.307, 23.207], [1.436, 10.108, 15.543], [7.142, 4.693, 15.287], [2.037, 10.434, 18.285], [2.926, 5.565, 13.344], [1.414, 4.391, 14.957], [0.286, 7.579, 13.511], [3.442, 7.258, 12.918], [1.768, 3.201, 12.698], [5.245, 4.364, 16.417], [6.81, 9.882, 14.563], [0.872, 9.606, 17.118], [3.115, 5.742, 16.254], [1.315, 5.677, 16.189], [8.46, 9.394, 18.262], [5.148, 1.464, 17.121], [7.791, 0.517, 16.918], [8.71, 10.362, 15.076], [5.863, 3.043, 17.43], [4.12, 2.204, 12.092], [9.472, 6.945, 18.171]]}, "structure_after_r2SCAN": {"cell_angstrom": [10.5, 10.5, 29.0], "elements": "O O Si Si Si O O O Si O O Si O O Si O Si O Si Si O O O O O Si O Si O O O O Si O Si Si O O Si O O O O Si O O O O O O Si O O Si O O O O O O Si O Si O Si Si O O O Si Si O O O O O O O Hf O O Hf O Hf O Hf Hf O Hf O Hf Hf O O Hf O O O Hf O O O O O O Hf O O Hf O O Hf O O Hf O Hf O Hf O Hf Hf Hf O Hf O Hf O O O Hf O O O O O O O O O Hf O O Hf O Sc O O O Sc Al O O O Al O Al Sc O O Sc Al O O", "tags": "11100011100110011011101000011110000000100010011110101111001111101011100022111121112122111221121122212221122111211111211112212211121212112211111211111111111111111111", "positions_angstrom": [[6.65, 8.757, 9.979], [7.212, 2.894, 15.001], [2.002, 7.801, 10.321], [5.177, 0.056, 6.981], [10.236, 8.836, 7.367], [8.065, 0.122, 8.68], [1.956, 8.332, 17.625], [0.806, 0.383, 10.45], [4.732, 1.552, 10.771], [1.141, 4.42, 7.76], [4.697, 5.555, 5.8], [1.54, 4.896, 13.344], [8.948, 1.556, 13.602], [2.021, 5.082, 5.396], [1.091, 3.98, 6.194], [2.365, 9.065, 9.357], [3.41, 8.696, 18.33], [6.965, 6.523, 6.944], [10.364, 9.548, 10.48], [4.84, 4.27, 9.563], [3.235, 7.413, 11.21], [5.476, 10.496, 8.544], [8.297, 6.873, 9.378], [4.266, 1.364, 6.582], [8.49, 2.088, 6.951], [3.159, 6.142, 5.926], [2.283, 10.496, 5.61], [6.676, 10.307, 9.561], [0.759, 8.4, 11.28], [7.967, 4.396, 13.087], [5.742, 4.754, 10.892], [9.384, 10.019, 6.571], [2.674, 8.983, 6.124], [4.204, 9.258, 6.701], [2.622, 1.268, 6.594], [8.585, 3.684, 6.607], [8.774, 4.814, 7.788], [2.877, 6.382, 7.513], [2.206, 0.179, 9.566], [6.706, 0.15, 6.374], [2.934, 7.616, 5.242], [1.292, 8.655, 6.956], [0.361, 7.095, 15.386], [8.154, 0.487, 7.102], [1.854, 2.555, 6.016], [8.887, 9.23, 11.054], [3.265, 4.732, 9.473], [4.485, 9.831, 17.852], [2.486, 0.749, 13.324], [9.471, 7.399, 7.174], [2.967, 2.28, 13.16], [7.084, 4.106, 6.016], [7.58, 7.218, 11.934], [7.822, 2.683, 13.525], [6.127, 0.676, 10.822], [3.033, 8.721, 19.916], [10.009, 3.853, 5.761], [5.543, 4.683, 8.164], [2.373, 8.616, 13.7], [1.328, 6.539, 9.528], [7.904, 7.922, 10.551], [5.567, 4.885, 13.574], [2.714, 10.086, 14.476], [2.164, 1.002, 8.154], [6.412, 4.276, 12.32], [2.068, 5.464, 8.576], [6.661, 2.642, 12.339], [3.475, 0.604, 10.419], [2.738, 3.466, 17.873], [8.352, 6.4, 7.806], [6.032, 5.204, 6.69], [10.206, 9.215, 8.947], [9.475, 3.697, 22.063], [1.969, 10.557, 21.444], [10.108, 2.2, 20.151], [7.011, 6.358, 18.364], [4.178, 10.135, 15.16], [10.127, 3.703, 18.118], [3.411, 8.958, 21.893], [0.49, 5.94, 12.764], [4.907, 2.66, 9.609], [6.948, 8.244, 13.548], [10.053, 9.041, 23.708], [6.046, 4.089, 20.876], [2.0, 1.962, 23.369], [3.18, 1.921, 21.706], [5.888, 10.36, 16.3], [2.676, 5.427, 19.839], [3.999, 4.671, 14.84], [4.229, 3.739, 21.859], [8.786, 1.778, 21.859], [0.707, 0.509, 19.839], [10.525, 9.125, 19.427], [6.91, 5.113, 22.604], [6.125, 10.819, 20.786], [5.176, 4.022, 18.91], [9.866, 7.391, 21.822], [7.312, 8.104, 23.634], [6.037, 6.977, 22.683], [8.826, 5.486, 16.321], [9.98, 10.532, 21.568], [1.604, 3.913, 21.57], [2.08, 9.009, 23.523], [6.788, 2.378, 21.515], [6.975, 9.317, 19.534], [0.726, 7.284, 23.283], [1.823, 7.173, 21.584], [2.173, 2.119, 19.902], [8.751, 5.31, 18.408], [10.289, 5.556, 20.033], [1.992, 5.388, 23.592], [3.548, 1.597, 18.296], [5.152, 6.081, 20.843], [7.271, 6.906, 14.902], [8.855, 2.11, 18.276], [9.801, 9.334, 16.541], [8.819, 5.601, 21.824], [7.232, 8.819, 16.855], [1.151, 3.947, 19.423], [3.59, 2.801, 14.564], [0.791, 7.261, 19.344], [3.123, 5.534, 21.884], [0.611, 3.746, 23.264], [1.318, 5.737, 17.91], [8.482, 8.9, 22.229], [9.995, 1.78, 23.551], [3.712, 5.299, 18.087], [5.08, 7.909, 13.374], [7.602, 3.576, 17.676], [7.479, 10.694, 22.227], [6.094, 7.504, 19.566], [10.016, 5.571, 23.604], [7.886, 1.055, 19.645], [5.496, 8.749, 21.446], [7.542, 7.266, 21.166], [4.347, 7.308, 18.333], [4.041, 7.124, 22.944], [4.407, 0.381, 22.131], [4.652, 1.474, 19.909], [7.878, 4.635, 20.182], [8.896, 7.522, 16.081], [10.272, 0.716, 17.951], [9.111, 8.666, 14.112], [0.787, 10.63, 23.157], [1.506, 10.312, 15.509], [7.268, 4.884, 15.218], [2.118, 10.72, 18.24], [3.008, 5.781, 13.362], [1.456, 4.592, 14.942], [0.365, 7.788, 13.51], [3.522, 7.458, 12.899], [1.862, 3.425, 12.675], [5.372, 4.608, 16.347], [6.887, 10.105, 14.507], [0.934, 9.879, 17.093], [3.187, 5.959, 16.207], [1.386, 5.894, 16.15], [8.538, 9.678, 18.219], [5.232, 1.758, 17.089], [7.878, 0.786, 16.851], [8.783, 10.603, 15.02], [5.934, 3.333, 17.432], [4.179, 2.322, 12.081], [9.536, 7.235, 18.131]]}, "run_times": ["melt and quench of 2 cells with the learned potential PET-MAD, 64 runs (164 atoms): 2,060 to 5,225 s each on 4 vCPUs (AMD EPYC, Intel Xeon).", "r²SCAN relaxation, 128 runs (164 atoms): 98 to 963 s each on 16 vCPUs (AMD EPYC, Intel Xeon).", "HSE06 single point, 4 runs (164 atoms): 377 to 1,376 s each on 16 vCPUs (AMD EPYC, Intel Xeon)."]}